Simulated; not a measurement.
{"formula": "ZrRuAu2", "space_group": "P4/mmm", "property": "orbital make-up of the electronic states", "method": {"name": "r²SCAN, with Löwdin's projections of the states", "program": "our DFT code", "known_error": "In our tests on 61 crystals, our DFT code and VASP agreed within 0.05 eV on a centre and 1 point on a share nine times in ten, but another choice of orbitals often changes a share by 10 to 60% of itself, and typically moves a centre by 0.1 eV, or by 0.3 for an early metal's d and 0.7 for a metal's p."}, "notes": ["Our DFT code projects the states on free atoms' orbitals, made orthogonal by Löwdin's method, and our own script averages over energy, so counts and shares are approximate.", "A shell's centre is the mean energy of the middle 80% of its filled states, over all its element's atoms, and its marks are the means around their 10% and 90% points. Its count includes its share of the bonds, so a formally empty shell has one too.", "Energies are from the Fermi level, and states are counted down to −12 eV, or −17 for Zr 4d. A shell may have gaps between its marks, so its centre is a mean and needn't be a level. Weight in a distant band can pull a mark far out, and the centre too.", "Densities of states are of both spins, and are converged to about 5%, except beside narrow peaks and in dips. Those at the Fermi level are averaged over about 0.1 eV, so beside a steep edge they take in its tail.", "These states are calculated without spin–orbit coupling, which would split Au 5d."], "caution": "Some of these results are doubtful; see the notes after them.", "values": {"filled_shells": {"Zr 4d": {"electrons_per_atom": 3.0, "centre_eV": -3.48, "lower_mark_eV": -6.8, "upper_mark_eV": -1.2}, "Ru 4d": {"electrons_per_atom": 7.6, "centre_eV": -2.25, "lower_mark_eV": -5.1, "upper_mark_eV": -1.0}, "Au 5d": {"electrons_per_atom": 9.6, "centre_eV": -5.61, "lower_mark_eV": -7.1, "upper_mark_eV": -3.4}}, "states_at_the_fermi_level_per_eV_per_atom": 0.16, "mean_states_per_eV_per_atom_in_ranges_from_the_fermi_level": {"−1.5 to 0 eV": 0.57, "−0.3 to 0 eV": 0.086, "0 to 0.3 eV": 0.27, "0 to 1.5 eV": 0.85}, "shares_at_the_fermi_level_percent": {"Au 5d": 19, "Zr 4d": 18, "Ru 4d": 13, "the rest": 50}, "states_at_the_fermi_level_per_eV_per_atom_of_its_element": {"Zr 4d": 0.11, "Ru 4d": 0.087, "Au 5d": 0.063}}, "structure": {"cell": {"a": 3.924, "c": 4.386}, "sites": [["Zr", "1a", 0, 0, 0], ["Ru", "1c", 0.5, 0.5, 0], ["Au", "2e", 0, 0.5, 0.5]], "relaxed_in": "r²SCAN", "starting_structure": "a calculated one from the Alexandria database"}, "ground_state": {"method": "r²SCAN", "program": "our DFT code", "energy_above_hull_meV_per_atom": 63, "magnetic_order": "none"}, "notes_on_the_results": {"notes": ["Within 1.5 eV of the Fermi level the density of states, per eV and atom and averaged over about 0.1 eV, is highest (1.38) at −1.05 eV. Within 1.5 eV of the Fermi level it is lowest (0.069) at −0.20 eV.", "The rest of the states lies in shells that aren't named, such as most elements' outer s, or in no orbital, as between the atoms. At the Fermi level it is so large that the named shells are a poor description. Most metals' empty p shells aren't projected on, so their neighbours' counts and shares take in part of that weight."]}, "run_times": {"this_property": ["Our DFT code, r²SCAN single point with density of states (4 atoms, 648 k-points, 4,335-point k-mesh for the density of states): 14 s on 4 vCPUs (AMD EPYC)."]}}